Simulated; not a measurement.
{"formula": "Mg2Pt3O8", "space_group": "C2/m", "property": "electric field gradients and quadrupole couplings", "method": {"name": "r²SCAN", "program": "dft", "known_error": "In our tests on 74 crystals, 83 quadrupole couplings of various elements lay typically 10% from the measured ones, and within 25% four times in five, though small ones can be far off."}, "notes": ["The gradients are for atoms at rest. Vzz is the tensor's principal value of largest size. A coupling is the size of eQVzz/h, for the isotope's tabulated quadrupole moment Q (Stone, IAEA, INDC(NDS)-0833, 2021). A site's number counts its element's sites in the structure's order.", "Spin–orbit coupling is left out, which can move the gradients at and beside Pt. In our tests it moved some heavy elements' by next to nothing, and Bi's in Bi₂Se₃ by over half.", "The remaining notes are on the crystal's structure and ground state.", "In our tests on compounds of Rh, Ir, Pd, Pt or Au with oxygen or a halogen, the gap in r²SCAN was typically 30 to 50% narrower than HSE06's, which may itself be too wide."], "caution": "Some of these results are doubtful; see the notes after them.", "structure": {"cell": {"a": 9.634, "b": 6.03, "c": 5.297, "beta": 100.75}, "sites": [["Mg", "4i", 0.2976, 0, 0.9202], ["Pt", "2a", 0, 0, 0], ["Pt", "4h", 0, 0.2516, 0.5], ["O", "4i", 0.1046, 0, 0.3645], ["O", "4i", 0.3961, 0, 0.6274], ["O", "8j", 0.1224, 0.2276, 0.8574]], "relaxed_in": "r²SCAN", "starting_structure": "a calculated one from the Alexandria database"}, "values": {"sites": {"Mg": {"Vzz_1e21_V_per_m2": 0.48, "asymmetry": 0.6, "Vzz_axis": "at 55° to its shortest bond (to O)", "isotope": "25Mg", "quadrupole_coupling_size_MHz": 2.33, "highest_NQR_line_MHz": 0.658}, "Pt1": {"Vzz_1e21_V_per_m2": null}, "Pt2": {"Vzz_1e21_V_per_m2": null}, "O1": {"Vzz_1e21_V_per_m2": -6.88, "asymmetry": 0.29, "isotope": "17O", "quadrupole_coupling_size_MHz": 4.26, "highest_NQR_line_MHz": 1.26}, "O2": {"Vzz_1e21_V_per_m2": -15.8, "asymmetry": 0.36, "isotope": "17O", "quadrupole_coupling_size_MHz": 9.76, "highest_NQR_line_MHz": 2.86}, "O3": {"Vzz_1e21_V_per_m2": -12.0, "asymmetry": 0.47, "isotope": "17O", "quadrupole_coupling_size_MHz": 7.44, "highest_NQR_line_MHz": 2.15}}}, "ground_state": {"method": "r²SCAN", "program": "dft", "energy_above_hull_meV_per_atom": 35, "magnetic_order": "none"}, "notes_on_the_results": {"notes": ["In 10²¹ V/m², Vzz comes out as −6.05 (asymmetry 0.37) at Pt1 and −5.93 (asymmetry 0.44) at Pt2. That isn't given as a value, since it's what is left of large parts that cancel, on which our codes have disagreed.", "The remaining notes are on the crystal's structure and ground state.", "Another structure of this formula, one built by analogy with a form of Ca₂Pt₃O₈, in space group R-3m, lies 8 meV per atom below the crystal."]}, "run_times": {"this_property": ["r²SCAN single point with electric field gradients (13 atoms, 288 k-points): 18 s on 4 vCPUs (AMD EPYC)."]}}